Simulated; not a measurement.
{"formula": "Ca6SnO8", "space_group": "Fm-3m", "property": "point defect", "of": {"defect": "F on O's site", "site": ["O", "24e", 0.2208, 0, 0]}, "method": {"name": "HSE06 supercell at one k-point, with the atoms held where r²SCAN left them after a search in PBEsol, and corrected for its size", "program": "VASP 6.6.1, with our DFT code for the band gap and the permittivities, and pydefect 0.10.1 for the correction", "known_error": "Twenty donors' levels were 0.13 eV from measured ones on average, but the eight deeper than 0.1 eV were 0.3 off and the worst 1.2."}, "notes": ["VASP then ran HSE06 on three of the defect's structures and on the perfect cell, with the atoms held. Those are the states that were stable in r²SCAN or might become so, and the hybrid hasn't tested any other charge. The valence-band top is the perfect cell's highest level, moved by r²SCAN's step from its k-point to the true top, and the gap of 4.9 eV is HSE06's by our DFT code. These values leave out spin–orbit coupling, which hardly changes the ground state's gap.", "Only the nearest neighbours are listed, so longer bonds may be left out.", "The remaining notes are on the crystal's structure and ground state.", "The gap in r²SCAN is typically 20 to 30% too narrow, by our tests."], "caution": "Some of these results are doubtful; see the notes after them.", "values": {"host_band_gap_eV": 4.9, "stable_charges": null, "transition_levels": [{"charges": "+1/-1", "above_valence_band_eV": null, "below_conduction_band_eV": null}]}, "structure": {"cell": {"a": 9.521}, "sites": [["Ca", "24d", 0, 0.25, 0.25], ["Sn", "4a", 0, 0, 0], ["O", "8c", 0.25, 0.25, 0.25], ["O", "24e", 0.2208, 0, 0]], "relaxed_in": "r²SCAN", "starting_structure": "a calculated one, made by putting other elements into a structure from the Materials Project or the Crystallography Open Database and relaxing it with the learned potential PET-OMat"}, "ground_state": {"method": "r²SCAN", "program": "our DFT code", "energy_above_hull_meV_per_atom": 14, "magnetic_order": "none"}, "notes_on_the_results": {"notes": ["Charges from +1 to −1 were calculated, in a supercell of 60 atoms whose images lie 9.5 Å apart. There, at one mean-value k-point, away from Γ, VASP relaxed 13 defect structures with PBEsol, and then, with r²SCAN, the best at each charge that the defect held. A relaxation stops, often at its first step in the second functional, once it is predicted to gain under 4 meV more in the first or 8 meV in the second, and that gain is counted. One that runs out of steps may have up to 50 meV left. The size correction (after Kumagai and Oba) uses a static permittivity of 11.1. Of two sites it is on the one that is lowest at a charge of +1, by 0.20 eV in PBEsol. Its other charges were started only there, and on another site its levels may differ.", "As the Fermi level rises through the gap, the defect's charge seems to go from +1 to −1. (+1/−1) isn't settled: at a charge of 0, the study in r²SCAN, with self-interaction taken out, traps its electron, and the hybrid binds it less than that study does, and by under 0.6 eV if at all, on a structure from that study. Whatever that state's energy, the charges +1 and −1 cross 4.25 eV above the valence-band top and 0.66 eV below the conduction-band bottom, so the donor level is at least that deep. The charge of −1 may not be stable at all, since the state at a charge of 0 may lie lower.", "Counting from the valence-band top, the study from r²SCAN's energies, in the same gap, has (+1/0) at 3.79 eV; (0/−1) unsettled at 4.52 eV. That study's energy at a charge of 0 isn't plain r²SCAN's, whose self-interaction tends to spread a carrier. The trapped electron's energy is taken from its orbital, as calculated in the same structure without that carrier. Not all of that study's levels are settled.", "At a charge of +1, it has 1 Sn at 2.39 Å and 4 Ca at 2.46 Å, where O had 1 Sn at 2.10 Å and 4 Ca at 2.40 Å. At a charge of −1, it has 4 Ca at 2.51 Å, where O had 1 Sn at 2.10 Å and 4 Ca at 2.40 Å (of which 1 Sn is now 3.08 Å away), and lies 1.0 Å off the site.", "With self-interaction taken out, the study in r²SCAN traps an electron 1.11 eV from the conduction-band bottom, at a charge of 0. Methods can differ by half an eV or more on such a carrier, even on one structure.", "These further numbers aren't settled. A state at a charge of 0 isn't counted, since a carrier is bound less than in r²SCAN with its self-interaction taken out. If it is counted, then by HSE06's own states, at +1, 0 and −1, the metastable (+1/0) lies 0.43 eV below the conduction-band bottom.", "HSE06 often makes so wide a gap too narrow, by a few tenths of an eV or, in the widest, by over 2 eV, so levels may lie further from one edge or both than is given, and one just inside the true gap may be missed."]}, "run_times": {"this_property": ["Our DFT code, r²SCAN single point (15 atoms, 4×4×4 k-mesh): 5 s on 4 vCPUs (Intel Xeon).", "Our DFT code, HSE06 single point with band energies (15 atoms, 3×3×3 k-mesh, bands at 1 k-point): 18 s on 16 vCPUs (AMD EPYC).", "Our DFT code, r²SCAN single point with band energies (15 atoms, 5×5×5 k-mesh, bands at 4 k-points): 10 s on 4 vCPUs (AMD EPYC).", "Our DFT code, r²SCAN DFPT Γ-point phonons, permittivity and Born charges with their ground state (15 atoms, 4×4×4 k-mesh, further k-points of its own for the field's response): 35 s on 16 vCPUs (Intel Xeon).", "pydefect, finite-size charge corrections, 18 runs: 2 to 5 s each on 4 vCPUs (AMD EPYC), summing to 54 s.", "Its runs, timed or not, include those on the perfect crystal, and the semilocal search for the defect's structures."]}}